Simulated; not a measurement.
{"formula": "NbB", "space_group": "Cmcm", "property": "surface energy and work function", "of": {"face": "(0 1 0)", "termination": "Nb, with B at 0.76 Å beneath it as cut"}, "method": {"name": "r²SCAN on a slab", "program": "dft", "known_error": "In our r²SCAN tests, work functions were 0.2 eV too low on average and up to 0.7 (37 faces of 16 crystals), and five elements' mean surface energies within 21% of measurement; compounds' are untested."}, "notes": ["The surface stress is rough: in our test on one face of a metal, it went from 0.8 to 1.9 N/m with the mesh and the thickness.", "The cut breaks 38.3 Nb–Nb (2.93 Å) and 19.1 Nb–B (2.59 Å) bonds per nm², for the two new faces together.", "The slab is bare and stoichiometric. A learned potential (PET-OMat) chose its cut and starting positions, from which r²SCAN relaxed it. A reconstruction may have been missed, and no other thickness was tried."], "structure": {"cell": {"a": 3.299, "b": 8.744, "c": 3.166}, "sites": [["Nb", "4c", 0, 0.1453, 0.25], ["B", "4c", 0, 0.4417, 0.25]], "relaxed_in": "r²SCAN", "starting_structure": "a measured one from the Crystallography Open Database", "slab": {"atoms": 16, "thickness_A": 17.5, "surface_cell": {"a": 3.17, "b": 3.3, "gamma": 90.0}}}, "values": {"surface_energy_J_per_m2": 3.46, "work_function_eV": 3.92, "tensile_surface_stress_averaged_over_directions_N_per_m": 5.7, "outer_atoms_move_out_from_slab_middle_A": {"Nb": -0.02}}, "measured": ["Measured on NbB (Cmcm): work function 3.61 eV (298 K).", "Measured on NbB (Cmcm): work function 3.58 eV (extrapolated to 0 K from linear high-temperature dependence)."], "ground_state": {"method": "r²SCAN", "program": "dft", "energy_above_hull_meV_per_atom": 0, "magnetic_order": "none"}, "run_times": {"this_property": ["The learned potential PET-OMat, first guess at the structure, which DFT may not use (4 atoms): 11 s on 4 vCPUs (AMD EPYC).", "The learned potential PET-OMat, screening and relaxations of candidate slabs, 3 runs (at most 112 atoms): from 22 s (1 face) to 79 s (12 faces) on 16 vCPUs, summing to 2.0 min.", "r²SCAN relaxation in a fixed cell, 3 runs (cell with vacuum): from 18 s (16 atoms, 132 k-points, 4 steps) to 74 s (20 atoms, 121 k-points, 5 steps) on 16 vCPUs (AMD EPYC), summing to 2.0 min.", "r²SCAN single point, 3 runs (cell with vacuum): from 8 s (16 atoms, 306 k-points) to 32 s (20 atoms, 289 k-points) on 16 vCPUs (AMD EPYC), summing to 52 s.", "r²SCAN single point, 3 runs (4 atoms): from 10 s (6,069 k-points) to 12 s (4,590 k-points) on 4 vCPUs (AMD EPYC), summing to 33 s.", "Together these used 82 vCPU-minutes.", "These runs were for 3 cuts of its faces together."]}}